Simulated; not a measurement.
{"formula": "HgGa4Sb4Te", "space_group": "R3m", "property": "effective masses", "method": {"name": "r²SCAN+rVV10 without spin–orbit coupling or phonons, as the bare bands' conductivity masses, averaged over each edge's carriers at 300 K", "program": "The DFT code and BoltzTraP2 26.3.1"}, "notes": ["A carrier's mass is the harmonic mean over directions.", "The distance to the next band is the least at one k-point, among the states within 0.1 eV of the edge.", "A density-of-states mass gives the effective density of states at 300 K, and can lie under the conductivity mass where a band isn't parabolic.", "Spin–orbit coupling on its heavy atoms can change the masses markedly.", "Spin–orbit coupling splits a degenerate valence top, and can make the holes' density-of-states mass lighter.", "The remaining notes are on the crystal's structure and ground state.", "Without spin–orbit coupling, a narrow gap in r²SCAN+rVV10 of a compound of Sb, Te, Hg or Tl can be too wide as well as too narrow.", "With spin–orbit coupling a gap in r²SCAN+rVV10 is usually too narrow, so it needn't be nearer the real one than the gap without."], "caution": "Some of these results are doubtful; see the notes after them.", "values": {"electron_mass_mₑ": 0.025, "electron_masses_by_direction_mₑ": {"in the ab plane": 0.023, "along c": 0.032}, "electron_density_of_states_mass_mₑ": 0.021, "effective_density_of_conduction_states_at_300_K_per_cm3": 7.9e+16, "conduction_bottom_at": "Γ", "distance_to_the_next_conduction_band_eV": 0.24, "hole_mass_mₑ": 0.31, "hole_masses_by_direction_mₑ": {"in the ab plane": 0.23, "along c": 0.87}, "hole_density_of_states_mass_mₑ": 0.76, "effective_density_of_valence_states_at_300_K_per_cm3": 1.6e+19, "valence_top_at": "Γ", "distance_to_the_next_valence_band_eV": 0.0}, "structure": {"cell": {"a": 4.352, "c": 54.059}, "sites": [["Hg", "3a", 0, 0, 0], ["Ga", "3a", 0, 0, 0.196], ["Ga", "3a", 0, 0, 0.3993], ["Ga", "3a", 0, 0, 0.594], ["Ga", "3a", 0, 0, 0.7976], ["Sb", "3a", 0, 0, 0.0502], ["Sb", "3a", 0, 0, 0.245], ["Sb", "3a", 0, 0, 0.4483], ["Sb", "3a", 0, 0, 0.8466], ["Te", "3a", 0, 0, 0.6425]], "relaxed_in": "r²SCAN+rVV10", "starting_structure": "a calculated one, made by putting other elements into a structure from the Materials Project or the Crystallography Open Database and relaxing it with the learned potential PET-OMat"}, "ground_state": {"method": "r²SCAN+rVV10", "program": "dft", "energy_above_hull_meV_per_atom": 15, "magnetic_order": "none"}, "notes_on_the_results": {"notes": ["Two bands meet at the valence top.", "Spin–orbit coupling may invert these bands, which would make these masses false."], "on_the_method": {"known_error": "Spin–orbit coupling takes much of this crystal's gap, so these masses can be far off, which our tests don't cover."}}, "run_times": {"this_property": ["r²SCAN+rVV10 single point with band energies (10 atoms, 100 k-points, bands at 28 k-points): 18 s on 4 vCPUs (AMD EPYC).", "r²SCAN+rVV10 single point with band energies, 5 runs (10 atoms, 100 k-points): from 10 s (bands at 102 k-points) to 33 s (bands at 255 k-points) on 16 vCPUs (AMD EPYC), summing to 1.9 min.", "BoltzTraP2, band interpolation and Boltzmann transport (10 atoms, 7 bands, 542 irreducible k-points): 14 s on 4 vCPUs (AMD EPYC).", "Together these used 33 vCPU-minutes."]}}